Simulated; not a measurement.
{"material": "Ba₀.₅Sr₀.₅TiO₃/CaZrO₃ on CaZrO₃(001)", "family": "junctions of perovskite oxides", "design": {"substrate": "CaZrO3", "face": "001", "first": "Ba0.5Sr0.5TiO3", "second": "CaZrO3"}, "junction": "Ba₀.₅Sr₀.₅TiO₃/CaZrO₃ on CaZrO₃(001)", "structure": "perovskite", "substrate": "CaZrO₃", "face": "(001)", "method": {"program": "dft", "version": "0.2.0 for most permittivities and relaxations of superlattices", "settings": "PAW at 520 eV. Each layer is relaxed in r²SCAN as a strained bulk crystal. Its band edges are those of a dielectric-dependent hybrid, which is PBE0 with its share of exact exchange set once to the inverse of the layer's electronic permittivity in r²SCAN. r²SCAN adds the shifts from a finer k-mesh and from spin–orbit coupling. The potentials at the atoms of an r²SCAN superlattice line up the two layers, whose middles are held while the interfaces relax, and the barriers are the mean of its two interfaces'."}, "check_against_measurements": {"summary": "The barrier for holes was compared with five measured junctions (Schafranek et al., 2011; Treske et al., 2015; Baniecki et al., 2017; Kim et al., 2019; Hoffmann et al., 2026), which are too few for a verdict. Two of the five are photoemission values that their authors think 0.3 and 0.4 eV too small, and two more junctions were left out since laboratories disagree. Its mean error was 0.58 eV in a value, more than the measured values' mean size of 0.34 eV, and 0.43 eV in a change between two junctions, which beats predicting no change (0.73 eV) only through one of the five. Two barriers calculated as 1.1 eV were measured as 0.16 and 0.30 eV, and one calculated as −0.54 eV as 0.15 eV. HSE06, which hadn't been chosen beforehand, did better on the same five, with 0.37 eV in a value and 0.16 eV in a change. The barrier for electrons did worse than predicting no change, with a mean error of 1.2 eV on six junctions, whose values were derived from valence offsets and gaps, or from tunnelling fits that their authors call underestimates (Kim et al., 2017 and 2019; Cho et al., 2021). Alloys and the gaps are unchecked.", "properties": {"barrier for holes": {"bar": "missed, with too few cases, an error in a change of 0.43 eV, against a bar of 0.35 and 0.73 for predicting no change, and an error in a value of 0.58 eV, against a bar of 0.17", "least_change_taken_as_resolved": "0.75 eV"}}, "failed": {"barrier for electrons": "an error in a change of 0.83 eV, against a bar of 0.13 and 0.27 for predicting no change"}}, "warnings": "An alloy is one small ordered cell, the interfaces are undoped, and the atoms don't vibrate. Whether a layer could be grown, or would relax its strain, separate or take another structure, is untested. Each bulk layer keeps a centre of inversion, so a ferroelectric is calculated unpolarised. The superlattice's free planes can polarise. In five junctions with a titanate, barring their moves in the plane changed the r²SCAN line-up by up to 0.05 eV. Relaxed in the DFT code's r²SCAN, eleven alloys' lattice constants lay from 0.1% below to 0.8% above the interpolated ones, so an alloy's strains can be out by that much. Two B cations in equal amounts are in rock-salt order, whose gap may be far from a random alloy's. The layers share an AO plane at one interface and a BO₂ plane at the other, and the barriers are the mean of the two. Those planes leave no charge even where the cations' valences differ, so any electron gas is left out.", "definitions": "The barrier for electrons is the second layer's conduction edge less the first's, and that for holes is the first's valence edge less the second's. Of the four methods, the last is the result, and the only one that the check against measurements speaks of. The substrate only sets the lattice in the plane. Strain is positive under tension, against a lattice that in an alloy is interpolated linearly between calculated ones.", "barriers_from_the_first_layer_into_the_second_eV": {"r²SCAN": {"electrons": 1.945, "holes": 0.432}, "HSE06": {"electrons": 1.914, "holes": 0.461}, "dielectric-dependent hybrid": {"electrons": 2.136, "holes": 0.828}, "that hybrid with spin–orbit coupling": {"electrons": 2.138, "holes": 0.822}}, "calculated_alignment": "straddling (type I)", "layers": [{"material": "Ba₀.₅Sr₀.₅TiO₃", "is_an_ordered_model_of_an_alloy": true, "strains_along_the_cell_vectors_in_the_plane_percent": [1.52, 1.52], "principal_strains_in_the_plane_percent": [1.52, 1.52], "strain_along_the_growth_percent": -1.0, "mean_bonds_A": {"Ti–O": 1.989}, "mean_B_O_B_angles_degrees": {"in the plane": 178.2, "across the plane": 179.9}, "electronic_permittivity_r2scan": 5.88, "share_of_exact_exchange": 0.17, "orbitals_of_the_edges_r2scan": {"valence": {"O 2p": 0.999}, "conduction": {"Ti 3d": 0.999}}, "gap_eV": {"r²SCAN": 2.12, "HSE06": 3.185, "dielectric-dependent hybrid": 3.204, "that hybrid with spin–orbit coupling": 3.195}, "structure_before_relaxing_A": {"symbols": ["O", "O", "O", "O", "O", "O", "O", "O", "O", "O", "O", "O", "Ti", "Ti", "Ti", "Ti", "Ba", "Sr", "Ba", "Sr"], "cell": [[5.671, 0.0, 0.0], [0.0, 5.671, 0.0], [0.0, 0.0, 7.82874]], "positions": [[1.275975, 1.559525, -0.195713], [4.111475, 1.275975, 0.195713], [1.559525, 4.395025, -0.195713], [4.395025, 4.111475, 0.195713], [0.283557, 0.0, 1.957185], [2.551943, 2.8355, 1.957185], [1.275975, 1.559525, 4.110083], [4.111475, 1.275975, 3.718656], [1.559525, 4.395025, 4.110083], [4.395025, 4.111475, 3.718656], [-0.283557, 0.0, 5.871555], [3.119057, 2.8355, 5.871555], [0.0, 0.0, 0.0], [2.8355, 2.8355, 0.0], [0.0, 0.0, 3.91437], [2.8355, 2.8355, 3.91437], [2.8355, 0.0, 1.957185], [0.0, 2.8355, 1.957185], [2.8355, 0.0, 5.871555], [0.0, 2.8355, 5.871555]]}, "structure_after_relaxing_A": {"symbols": ["O", "O", "O", "O", "O", "O", "O", "O", "O", "O", "O", "O", "Ti", "Ti", "Ti", "Ti", "Ba", "Sr", "Ba", "Sr"], "cell": [[5.671, 0.0, 0.0], [0.0, 5.671, 0.0], [0.0, 0.0, 7.821068]], "positions": [[1.395413, 1.440091, 7.819795], [4.276015, 1.440485, 0.001676], [1.394985, 4.230515, 7.819392], [4.275587, 4.230909, 0.001273], [0.002024, 5.5e-05, 1.955267], [2.832957, 2.835685, 1.955267], [1.395413, 1.440091, 3.911807], [4.276015, 1.440485, 3.908858], [1.394985, 4.230515, 3.91221], [4.275587, 4.230909, 3.909261], [5.668976, -5.5e-05, 5.865801], [2.838043, 2.835315, 5.865801], [0.0, -0.0, 0.0], [2.8355, 2.8355, 0.0], [0.0, -0.0, 3.910534], [2.8355, 2.8355, 3.910534], [2.835571, 1.3e-05, 1.955267], [0.000539, 2.835863, 1.955267], [2.835429, -1.3e-05, 5.865801], [-0.000539, 2.835137, 5.865801]]}}, {"material": "CaZrO₃", "is_an_ordered_model_of_an_alloy": false, "strains_along_the_cell_vectors_in_the_plane_percent": [0.0, 0.0], "principal_strains_in_the_plane_percent": [-0.0, -0.0], "strain_along_the_growth_percent": -0.02, "mean_bonds_A": {"Zr–O": 2.099}, "mean_B_O_B_angles_degrees": {"in the plane": 146.1, "across the plane": 144.3}, "electronic_permittivity_r2scan": 4.26, "share_of_exact_exchange": 0.235, "orbitals_of_the_edges_r2scan": {"valence": {"O 2p": 0.99, "Zr 4p": 0.01}, "conduction": {"O 2p": 0.031, "Zr 4d": 0.968}}, "gap_eV": {"r²SCAN": 4.497, "HSE06": 5.56, "dielectric-dependent hybrid": 6.168, "that hybrid with spin–orbit coupling": 6.155}, "structure_before_relaxing_A": {"symbols": ["O", "O", "O", "O", "O", "O", "O", "O", "O", "O", "O", "O", "Zr", "Zr", "Zr", "Zr", "Ca", "Ca", "Ca", "Ca"], "cell": [[5.671, 0.0, 0.0], [0.0, 5.671, 0.0], [0.0, 0.0, 8.02]], "positions": [[1.275975, 1.559525, -0.2005], [4.111475, 1.275975, 0.2005], [1.559525, 4.395025, -0.2005], [4.395025, 4.111475, 0.2005], [0.28355, 0.0, 2.005], [2.55195, 2.8355, 2.005], [1.275975, 1.559525, 4.2105], [4.111475, 1.275975, 3.8095], [1.559525, 4.395025, 4.2105], [4.395025, 4.111475, 3.8095], [-0.28355, 0.0, 6.015], [3.11905, 2.8355, 6.015], [0.0, 0.0, 0.0], [2.8355, 2.8355, 0.0], [0.0, 0.0, 4.01], [2.8355, 2.8355, 4.01], [2.8355, 0.0, 2.005], [0.0, 2.8355, 2.005], [2.8355, 0.0, 6.015], [0.0, 2.8355, 6.015]]}, "structure_after_relaxing_A": {"symbols": ["O", "O", "O", "O", "O", "O", "O", "O", "O", "O", "O", "O", "Zr", "Zr", "Zr", "Zr", "Ca", "Ca", "Ca", "Ca"], "cell": [[5.671, 0.0, 0.0], [0.0, 5.671, 0.0], [0.0, 0.0, 8.018091]], "positions": [[1.128148, 1.7058, 7.564826], [3.963648, 1.1297, 0.453265], [1.707352, 4.5413, 7.564826], [4.542852, 3.9652, 0.453265], [0.603674, 0.229431, 2.004523], [2.231826, 3.064931, 2.004523], [1.128148, 1.7058, 4.46231], [3.963648, 1.1297, 3.555781], [1.707352, 4.5413, 4.46231], [4.542852, 3.9652, 3.555781], [5.067326, -0.229431, 6.013568], [3.439174, 2.606069, 6.013568], [0.0, 0.0, -0.0], [2.8355, 2.8355, -0.0], [0.0, 0.0, 4.009045], [2.8355, 2.8355, 4.009045], [2.89674, -0.261351, 2.004523], [-0.06124, 2.574149, 2.004523], [2.77426, 0.261351, 6.013568], [0.06124, 3.096851, 6.013568]]}}], "superlattice": {"thicknesses_A": {"Ba₀.₅Sr₀.₅TiO₃": 21.5, "CaZrO₃": 26.1}, "atoms_held": [1, 3, 6, 8, 11, 14, 17, 20, 23, 26, 29, 31, 34, 36, 39, 42, 45, 48, 51, 53, 56, 59, 63, 66, 70, 73, 76, 79, 82, 85, 89, 92, 95, 98, 102, 105, 108, 111, 115, 118], "structure_before_relaxing_A": {"symbols": ["O", "O", "O", "O", "O", "O", "O", "O", "O", "O", "O", "O", "O", "O", "O", "O", "O", "O", "O", "O", "O", "O", "O", "O", "O", "O", "O", "O", "O", "O", "O", "O", "O", "Ti", "Ti", "Ti", "Ti", "Ti", "Ti", "Ti", "Ti", "Ti", "Ti", "Ti", "Ba", "Ba", "Ba", "Sr", "Sr", "Sr", "Ba", "Ba", "Sr", "Sr", "Sr", "O", "O", "O", "O", "O", "O", "O", "O", "O", "O", "O", "O", "O", "O", "O", "O", "O", "O", "O", "O", "O", "O", "O", "O", "O", "O", "O", "O", "O", "O", "O", "O", "O", "O", "O", "O", "O", "O", "O", "Zr", "Zr", "Zr", "Zr", "Zr", "Zr", "Zr", "Zr", "Zr", "Zr", "Zr", "Zr", "Zr", "Ca", "Ca", "Ca", "Ca", "Ca", "Ca", "Ca", "Ca", "Ca", "Ca", "Ca", "Ca", "Ca"], "cell": [[5.671, 0.0, 0.0], [0.0, 5.671, 0.0], [0.0, 0.0, 47.566733]], "positions": [[1.395413, 1.440091, 47.56546], [1.395413, 1.440091, 7.819795], [1.395413, 1.440091, 15.640863], [4.276015, 1.440485, 7.822744], [4.276015, 1.440485, 15.643812], [1.394985, 4.230515, 47.565057], [1.394985, 4.230515, 7.819392], [1.394985, 4.230515, 15.64046], [4.275587, 4.230909, 7.822341], [4.275587, 4.230909, 15.643409], [0.002024, 5.5e-05, 1.955267], [0.002024, 5.5e-05, 9.776335], [0.002024, 5.5e-05, 17.597403], [2.832957, 2.835685, 1.955267], [2.832957, 2.835685, 9.776335], [2.832957, 2.835685, 17.597403], [1.395413, 1.440091, 3.911807], [1.395413, 1.440091, 11.732875], [1.395413, 1.440091, 19.553943], [4.276015, 1.440485, 3.908858], [4.276015, 1.440485, 11.729926], [4.276015, 1.440485, 19.550994], [1.394985, 4.230515, 3.91221], [1.394985, 4.230515, 11.733278], [1.394985, 4.230515, 19.554346], [4.275587, 4.230909, 3.909261], [4.275587, 4.230909, 11.730329], [4.275587, 4.230909, 19.551397], [5.668976, 5.670945, 5.865801], [5.668976, 5.670945, 13.686869], [2.838043, 2.835315, 5.865801], [2.838043, 2.835315, 13.686869], [2.838043, 2.835315, 21.507937], [0.0, 0.0, 0.0], [0.0, 0.0, 7.821068], [0.0, 0.0, 15.642136], [2.8355, 2.8355, 7.821068], [2.8355, 2.8355, 15.642136], [0.0, 0.0, 3.910534], [0.0, 0.0, 11.731602], [0.0, 0.0, 19.55267], [2.8355, 2.8355, 3.910534], [2.8355, 2.8355, 11.731602], [2.8355, 2.8355, 19.55267], [2.835571, 1.3e-05, 1.955267], [2.835571, 1.3e-05, 9.776335], [2.835571, 1.3e-05, 17.597403], [0.000539, 2.835863, 1.955267], [0.000539, 2.835863, 9.776335], [0.000539, 2.835863, 17.597403], [2.835429, 5.670987, 5.865801], [2.835429, 5.670987, 13.686869], [5.670461, 2.835137, 5.865801], [5.670461, 2.835137, 13.686869], [5.670461, 2.835137, 21.507937], [1.128148, 1.7058, 23.059195], [1.128148, 1.7058, 31.077286], [1.128148, 1.7058, 39.095377], [3.963648, 1.1297, 23.965725], [3.963648, 1.1297, 31.983816], [3.963648, 1.1297, 40.001907], [3.963648, 1.1297, 0.453265], [1.707352, 4.5413, 23.059195], [1.707352, 4.5413, 31.077286], [1.707352, 4.5413, 39.095377], [4.542852, 3.9652, 23.965725], [4.542852, 3.9652, 31.983816], [4.542852, 3.9652, 40.001907], [4.542852, 3.9652, 0.453265], [0.603674, 0.229431, 25.516983], [0.603674, 0.229431, 33.535074], [0.603674, 0.229431, 41.553165], [2.231826, 3.064931, 25.516983], [2.231826, 3.064931, 33.535074], [2.231826, 3.064931, 41.553165], [1.128148, 1.7058, 27.97477], [1.128148, 1.7058, 35.992861], [1.128148, 1.7058, 44.010952], [3.963648, 1.1297, 27.068241], [3.963648, 1.1297, 35.086332], [3.963648, 1.1297, 43.104423], [1.707352, 4.5413, 27.97477], [1.707352, 4.5413, 35.992861], [1.707352, 4.5413, 44.010952], [4.542852, 3.9652, 27.068241], [4.542852, 3.9652, 35.086332], [4.542852, 3.9652, 43.104423], [5.067326, 5.441569, 21.507937], [5.067326, 5.441569, 29.526028], [5.067326, 5.441569, 37.544119], [5.067326, 5.441569, 45.56221], [3.439174, 2.606069, 29.526028], [3.439174, 2.606069, 37.544119], [3.439174, 2.606069, 45.56221], [0.0, 0.0, 23.51246], [0.0, 0.0, 31.530551], [0.0, 0.0, 39.548642], [2.8355, 2.8355, 23.51246], [2.8355, 2.8355, 31.530551], [2.8355, 2.8355, 39.548642], [2.8355, 2.8355, 0.0], [0.0, 0.0, 27.521505], [0.0, 0.0, 35.539596], [0.0, 0.0, 43.557687], [2.8355, 2.8355, 27.521505], [2.8355, 2.8355, 35.539596], [2.8355, 2.8355, 43.557687], [2.89674, 5.409649, 25.516983], [2.89674, 5.409649, 33.535074], [2.89674, 5.409649, 41.553165], [5.60976, 2.574149, 25.516983], [5.60976, 2.574149, 33.535074], [5.60976, 2.574149, 41.553165], [2.77426, 0.261351, 21.507937], [2.77426, 0.261351, 29.526028], [2.77426, 0.261351, 37.544119], [2.77426, 0.261351, 45.56221], [0.06124, 3.096851, 29.526028], [0.06124, 3.096851, 37.544119], [0.06124, 3.096851, 45.56221]]}, "structure_after_relaxing_A": {"symbols": ["O", "O", "O", "O", "O", "O", "O", "O", "O", "O", "O", "O", "O", "O", "O", "O", "O", "O", "O", "O", "O", "O", "O", "O", "O", "O", "O", "O", "O", "O", "O", "O", "O", "Ti", "Ti", "Ti", "Ti", "Ti", "Ti", "Ti", "Ti", "Ti", "Ti", "Ti", "Ba", "Ba", "Ba", "Sr", "Sr", "Sr", "Ba", "Ba", "Sr", "Sr", "Sr", "O", "O", "O", "O", "O", "O", "O", "O", "O", "O", "O", "O", "O", "O", "O", "O", "O", "O", "O", "O", "O", "O", "O", "O", "O", "O", "O", "O", "O", "O", "O", "O", "O", "O", "O", "O", "O", "O", "O", "Zr", "Zr", "Zr", "Zr", "Zr", "Zr", "Zr", "Zr", "Zr", "Zr", "Zr", "Zr", "Zr", "Ca", "Ca", "Ca", "Ca", "Ca", "Ca", "Ca", "Ca", "Ca", "Ca", "Ca", "Ca", "Ca"], "cell": [[5.671, 0.0, 0.0], [0.0, 5.671, 0.0], [0.0, 0.0, 47.566733]], "positions": [[1.240632, 1.519202, 47.220178], [1.395413, 1.440091, 7.819795], [1.373943, 1.389953, 15.624626], [4.276015, 1.440485, 7.822744], [4.298481, 1.395039, 15.689448], [1.586824, 4.461867, 47.164188], [1.394985, 4.230515, 7.819392], [1.398196, 4.175483, 15.6045], [4.275587, 4.230909, 7.822341], [4.236026, 4.176626, 15.678514], [0.13443, -0.01824, 1.94955], [0.002024, 5.5e-05, 9.776335], [0.083803, -0.092129, 17.603591], [2.653962, 2.801957, 1.977842], [2.832957, 2.835685, 9.776335], [2.702226, 2.811839, 17.61127], [1.384097, 1.376101, 3.975073], [1.395413, 1.440091, 11.732875], [1.40765, 1.351064, 19.723832], [4.298312, 1.3907, 3.861909], [4.276015, 1.440485, 11.729926], [4.324344, 1.410007, 19.400101], [1.388369, 4.160849, 3.975723], [1.394985, 4.230515, 11.733278], [1.495905, 4.230467, 19.747393], [4.226658, 4.171351, 3.858335], [4.275587, 4.230909, 11.730329], [4.267427, 4.188429, 19.457036], [5.640842, 5.632992, 5.873927], [5.668976, 5.670945, 13.686869], [2.866765, 2.812734, 5.876578], [2.838043, 2.835315, 13.686869], [3.136212, 2.620622, 21.456462], [-0.064023, 0.043871, -0.12733], [0.0, 0.0, 7.821068], [0.005519, 0.122313, 15.655073], [2.8355, 2.8355, 7.821068], [2.812881, 2.947699, 15.653757], [0.012863, 0.111424, 3.882599], [0.0, 0.0, 11.731602], [-0.021483, 0.145983, 19.577069], [2.807527, 2.933378, 3.930496], [2.8355, 2.8355, 11.731602], [2.872768, 2.975241, 19.579881], [2.827574, 0.002117, 1.976376], [2.835571, 1.3e-05, 9.776335], [2.82684, 0.050365, 17.601721], [-0.002028, 2.851731, 2.054836], [0.000539, 2.835863, 9.776335], [0.000601, 2.935653, 17.558166], [2.83929, 5.687566, 5.883144], [2.835429, 5.670987, 13.686869], [5.657703, 2.873367, 5.905755], [5.670461, 2.835137, 13.686869], [5.672694, 2.962236, 21.387508], [1.066494, 1.792927, 23.258394], [1.128148, 1.7058, 31.077286], [1.135241, 1.704424, 39.078826], [3.991588, 1.163389, 23.903064], [3.963648, 1.1297, 31.983816], [3.973441, 1.147301, 40.00463], [4.174408, 1.199958, 0.097199], [1.814053, 4.645528, 23.067448], [1.707352, 4.5413, 31.077286], [1.700341, 4.541762, 39.079884], [4.560958, 3.983125, 23.888257], [4.542852, 3.9652, 31.983816], [4.533736, 3.982494, 40.006624], [4.548436, 4.06078, 0.150622], [0.613842, 0.198561, 25.527416], [0.603674, 0.229431, 33.535074], [0.622252, 0.251558, 41.546223], [2.249878, 3.10401, 25.522468], [2.231826, 3.064931, 33.535074], [2.207928, 3.08121, 41.531791], [1.151709, 1.694901, 27.974779], [1.128148, 1.7058, 35.992861], [1.096446, 1.764374, 44.007772], [3.977867, 1.13866, 27.045337], [3.963648, 1.1297, 35.086332], [3.982103, 1.167405, 43.087687], [1.700797, 4.527126, 28.003042], [1.707352, 4.5413, 35.992861], [1.752954, 4.604961, 43.976455], [4.55484, 3.967115, 27.055096], [4.542852, 3.9652, 35.086332], [4.527165, 4.014998, 43.094357], [5.271325, 5.620291, 21.462889], [5.06244, 5.443908, 29.526396], [5.067326, 5.441569, 37.544119], [5.174823, 5.494915, 45.575694], [3.451204, 2.606519, 29.526239], [3.439174, 2.606069, 37.544119], [3.396662, 2.638517, 45.498559], [0.065807, -0.005826, 23.527547], [0.0, 0.0, 31.530551], [0.0039, 0.00796, 39.543709], [2.808638, 2.839899, 23.534907], [2.8355, 2.8355, 31.530551], [2.832158, 2.843145, 39.538142], [2.868862, 2.894828, -0.10116], [0.005766, 0.001218, 27.52709], [0.0, 0.0, 35.539596], [0.027025, 0.015724, 43.537373], [2.852047, 2.847104, 27.526118], [2.8355, 2.8355, 35.539596], [2.810941, 2.848632, 43.514949], [2.925772, 5.433347, 25.471985], [2.89674, 5.409649, 33.535074], [2.917473, 5.420604, 41.559475], [5.623365, 2.570795, 25.472894], [5.60976, 2.574149, 33.535074], [5.58654, 2.585471, 41.560055], [2.880265, 0.193814, 21.354422], [2.770583, 0.265569, 29.527524], [2.77426, 0.261351, 37.544119], [2.792857, 0.251358, 45.59741], [0.076646, 3.099059, 29.517733], [0.06124, 3.096851, 37.544119], [0.03054, 3.079443, 45.660507]]}}, "run_times": ["r²SCAN relaxation of a strained layer in the DFT code, 4 runs (20 atoms): 23 to 69 s each on 16 vCPUs (AMD EPYC, Intel Xeon).", "r²SCAN bands and permittivity of a strained layer in the DFT code, 2 runs (20 atoms): 109 to 131 s each on 16 vCPUs (AMD EPYC, Intel Xeon).", "r²SCAN, HSE06, dielectric-dependent hybrid and spin–orbit levels of a strained layer in the DFT code, 2 runs (20 atoms): 105 to 189 s each on 16 vCPUs (AMD EPYC, Intel Xeon).", "r²SCAN relaxation of the superlattice (120 atoms): 246 s on 16 vCPUs (Intel Xeon)."]}